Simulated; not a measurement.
{"formula": "Y2Nb3Si4", "space_group": "P2_1/c", "property": "relaxed structure and formation energy", "method": {"name": "r²SCAN", "program": "dft", "known_error": "On alloys and other crystals with few anions or none in our tests, it missed measured formation enthalpies by 0.05 eV per atom and volumes by 1.5% on average. Its competing phases and elements may have used any of our builds. Put on one zero, their energies agreed within 0.13 meV per atom in nine of ten, but about one magnetic run in fifty ended in another state."}, "notes": ["A learned potential took the relaxation's first steps, and DFT finished it. No distortion of lower symmetry was looked for, except any that an order of spins or orbitals brings, so the crystal may be unstable against one.", "The hull is built from a list of measured and predicted phases of these elements, in the same method. Most of those were relaxed by a learned potential and then loosely by DFT, which in a few left the potential's cell as it was.", "In our tests the cohesive energies of 22 transition metals missed by 0.4 eV per atom on average, and a compound carries its elements' errors in proportion.", "The states at the Fermi level are averaged over about 0.1 eV.", "A label such as Nb1 counts that element's sites, in the structure's order.", "The formation energy is relative to hcp Y (ferromagnetic in r²SCAN, unlike the real metal; the moments lower that metal by about 40 meV per Y atom), bcc Nb and diamond Si.", "Our list of phases has no other structure of this formula, so none was compared."], "structure": {"cell": {"a": 7.044, "b": 7.058, "c": 6.895, "beta": 108.76}, "sites": [["Y", "4e", 0.3115, 0.1702, 0.4341], ["Nb", "2a", 0, 0, 0], ["Nb", "4e", 0.243, 0.6769, 0.2523], ["Si", "4e", 0.0053, 0.1247, 0.6273], ["Si", "4e", 0.4164, 0.5369, 0.631]], "relaxed_in": "r²SCAN", "before_relaxation": {"source": "a calculated one from the Alexandria database", "space_group": "P2_1/c", "cell": {"a": 7.06, "b": 7.07, "c": 6.91, "beta": 108.78}, "sites": [["Y", "4e", 0.3117, 0.1702, 0.4347], ["Nb", "2a", 0, 0, 0], ["Nb", "4e", 0.244, 0.6767, 0.2521], ["Si", "4e", 0.006, 0.1251, 0.6281], ["Si", "4e", 0.4167, 0.5366, 0.632]]}}, "values": {"formation_energy_eV_per_atom": -0.867, "energy_above_hull_meV_per_atom": 0, "cohesive_energy_eV_per_atom": 6.0, "band_gap_eV": 0.0, "states_at_fermi_level_per_eV_per_atom": 0.47, "unenhanced_sommerfeld_coefficient_mJ_per_K2_per_mol_of_atoms": 1.1, "density_g_per_cm3": 5.82, "volume_Å3_per_atom": 18.03, "magnetic_order": "none", "dimensions_of_bonding": 3, "is_polar": false, "nearest_neighbours_Å": {"Si–Si": 2.47, "Nb–Si": 2.58, "Y–Si": 2.84}, "neighbours": {"Y": "7 Si at 2.84 to 3.14 Å, 4 Nb at 3.32 to 3.42 Å and 3 Y (1 at 3.48 and 2 at 3.63 Å)", "Nb1": "6 Si (2 at 2.73 and 4 at 2.79 Å), 4 Nb (2 at 3.04 and 2 at 3.05 Å) and 4 Y (2 at 3.32 and 2 at 3.33 Å)", "Nb2": "6 Si at 2.58 to 2.73 Å, 2 Nb at 3.04 and 3.05 Å and 2 Y at 3.37 and 3.42 Å", "Si1": "1 Si at 2.47 Å, 5 Nb at 2.58 to 2.79 Å and 3 Y (1 at 2.88, 1 at 2.89 and 1 at 2.98 Å)", "Si2": "1 Si at 2.51 Å, 4 Nb at 2.63 to 2.79 Å and 4 Y at 2.84 to 3.14 Å"}, "lowest_mixture_of_other_formulas": [{"formula": "Nb5Si3", "space_group": "I4/mcm", "share_of_atoms": 0.508, "formation_energy_eV_per_atom": -0.738, "structure_is_from": "the Materials Project"}, {"formula": "YSi", "space_group": "Cmcm", "share_of_atoms": 0.444, "formation_energy_eV_per_atom": -0.9, "structure_is_from": "the Materials Project"}, {"formula": "NbSi2", "space_group": "P6_422", "share_of_atoms": 0.048, "formation_energy_eV_per_atom": -0.535, "structure_is_from": "the Materials Project"}], "energy_above_that_mixture_meV_per_atom": -67}, "notes_on_the_results": {"notes": ["The relaxed crystal is itself among the listed phases, one from Alexandria.", "No lower state came from starting with parallel or opposed spins."]}, "run_times": {"relaxation_and_ground_state": ["The learned potential PET-MAD, first guess at the structure, which DFT may not use (18 atoms): 13 s on 4 vCPUs (AMD EPYC).", "r²SCAN single point (18 atoms, 36 k-points, spin-polarised): 25 s on 4 vCPUs (AMD EPYC).", "r²SCAN single point, 12 runs: from 6 s (18 atoms, 5×5×5 k-mesh, light settings) to 24 s (18 atoms, 5×5×5 k-mesh, spin-polarised, light settings) on 16 vCPUs (AMD EPYC), summing to 3.1 min.", "r²SCAN relaxation (18 atoms, 126 k-points, 6 steps): 34 s on 16 vCPUs (AMD EPYC).", "r²SCAN single point with band energies (18 atoms, 150 k-points, bands at 222 k-points): 23 s on 16 vCPUs (AMD EPYC).", "Together these used 67 vCPU-minutes."]}}